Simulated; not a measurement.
{"material": "amorphous Si₅₀N₃₄H₁₆ at 2.310 g/cm³", "family": "covalent amorphous films", "design": {"base": "Si", "second": "H", "second_percent": 16, "third": "N", "third_percent": 34, "fourth": null, "fourth_percent": 0, "packing": 88}, "nominal_atomic_percent": {"H": 16.0, "N": 34.0, "Si": 50.0}, "method": "One cell of this glass, which learned potentials quenched from the melt and DFT then relaxed. One cell's values scatter about the glass's. Springs hindered gas molecules from forming while it was hot, and where there is Si they also hinder any O from bonding to C or H. The density is an input. So fast a quench leaves far more dangling bonds than a real film has, and the composition may really crystallise or unmix. VASP then calculated the cells in r²SCAN+rVV10 at one k-point, without spin. A cell counts as relaxed if no force is over 0.15 eV/Å. A learned potential proposes how the ions follow a strain or a field, and directions in which it slides are pinned. That can leave one cell's modulus a fifth too high. The moduli are Voigt's averages, an upper bound. Neighbours are counted within 0.4 Å of the sum of their covalent radii but not across four-membered rings, and their means are over the atoms other than hydrogen. The mean bond length averages each kind of bond's median, and leaves out bonds to hydrogen. The formation energy is from the elements' crystals and molecules, whose runs had their own cutoff and k-meshes, with no correction. The electrons' responses are plain r²SCAN's. The spectrum is of independent electrons on a finer mesh, with the empty bands raised by HSE06's shift. The index is at 633 nm, from ε∞ in a finite field, with that spectrum's dispersion. A defect's absorption can pull a cell's index below √ε∞.", "check_against_measurements": {"summary": "Against measurements on deposited films, at their measured densities, this method's mean error, and its root-mean-square error in a change, were: Young's modulus 15% high and 31% (9 cases, and 4 with no value); index 31% high and 76% (10 cases, and 7 with no value); dielectric constant κ 4% low and 23% (13 cases, and 1 with no value). Over amorphous materials of all sorts, they were 1% high and 2% for 50 bond lengths, and 1% high and 13% for 53 coordination numbers. The index did no better than predicting no change. No formation energy or thermal conductivity was compared.", "properties": {"Young's modulus": {"bar": "missed, with an error in a change of 31%, against a bar of 22% and 143% for predicting no change", "least_change_taken_as_resolved": "37%"}, "dielectric constant κ": {"bar": "missed, with an error in a change of 23%, against a bar of 15% and 40% for predicting no change", "least_change_taken_as_resolved": "27%"}, "mean bond length": {"bar": "missed, with an error in a change of 2.7% among films, against a bar of 2% and 22% for predicting no change", "least_change_taken_as_resolved": "4%"}, "mean coordination number": {"bar": "missed, with an error in a change of 13% (15% among films), against a bar of 10% and 69% for predicting no change", "least_change_taken_as_resolved": "17%"}}, "failed": {"refractive index": "an error in a change of 76%, against a bar of 3.5% and 18% for predicting no change"}}, "atoms_in_the_cell": {"H": 18, "N": 38, "Si": 56}, "density_g_per_cm3": 2.31, "youngs_modulus_gpa": 128.975, "mean_coordination": 3.574, "mean_bond_length_angstrom": 1.949, "formation_energy_ev_per_atom": -0.524, "pressure_gpa": -2.23, "static_dielectric_constant": 8.853, "refractive_index": 2.649, "bulk_modulus_gpa": 75.037, "shear_modulus_gpa": 53.141, "electronic_dielectric_constant": 6.051, "hse06_gap_between_levels_at_gamma_ev": 1.129, "failures": [], "structure_from_the_learned_potential": {"cubic_cell_side_angstrom": 11.513, "positions_angstrom": {"H": [[7.215, 3.892, 10.18], [7.809, 1.815, 10.692], [7.353, 10.765, 7.531], [4.492, 1.816, 5.126], [2.558, 11.486, 10.128], [7.068, 6.921, 7.001], [1.798, 9.52, 7.386], [2.454, 6.45, 6.514], [1.21, 2.752, 6.513], [4.442, 10.539, 8.87], [3.735, 4.964, 4.666], [4.183, 8.945, 11.201], [6.865, 8.794, 5.544], [6.071, 11.281, 0.993], [4.757, 0.653, 10.581], [4.633, 9.9, 6.77], [7.535, 7.435, 11.249], [6.105, 1.547, 3.486]], "N": [[11.376, 1.805, 2.76], [2.122, 1.655, 4.499], [11.217, 8.808, 3.311], [3.624, 3.648, 0.276], [5.643, 5.671, 11.443], [8.084, 4.338, 3.553], [1.311, 4.103, 10.28], [9.191, 0.014, 3.051], [8.531, 7.272, 3.661], [11.242, 10.67, 1.335], [6.09, 3.384, 1.633], [1.565, 1.374, 0.628], [6.087, 6.071, 4.49], [6.393, 7.354, 1.992], [8.652, 2.342, 1.557], [1.666, 11.117, 2.804], [3.837, 1.464, 2.238], [8.753, 11.172, 0.258], [2.601, 7.111, 7.291], [4.138, 8.074, 3.634], [11.428, 3.27, 8.576], [1.955, 8.507, 1.917], [1.857, 6.196, 3.447], [5.339, 7.148, 8.911], [1.782, 8.532, 4.932], [4.584, 5.15, 7.007], [9.01, 8.841, 1.826], [0.267, 4.123, 4.434], [11.044, 6.782, 4.984], [3.48, 5.72, 9.704], [8.21, 5.232, 0.998], [4.296, 5.484, 2.33], [4.061, 9.481, 6.049], [6.347, 0.736, 1.07], [3.895, 7.985, 11.344], [2.209, 5.974, 0.653], [1.995, 3.607, 2.372], [10.71, 6.164, 2.358]], "Si": [[2.276, 7.705, 0.422], [7.12, 4.138, 8.724], [3.399, 2.013, 8.081], [10.149, 7.897, 7.544], [0.04, 8.481, 4.947], [9.73, 6.087, 6.016], [9.53, 10.497, 1.65], [3.024, 0.401, 3.5], [7.685, 1.608, 5.76], [4.02, 6.256, 8.15], [6.989, 6.44, 0.658], [0.23, 5.739, 3.794], [6.983, 6.664, 8.457], [5.075, 3.572, 7.673], [4.956, 4.508, 1.028], [8.95, 10.482, 10.143], [9.65, 1.712, 2.886], [8.291, 2.19, 7.92], [7.761, 3.806, 1.944], [9.87, 5.731, 0.94], [2.762, 2.475, 1.282], [0.666, 8.27, 10.243], [6.767, 9.75, 4.397], [1.316, 0.698, 10.539], [8.587, 11.142, 4.683], [0.88, 6.989, 8.286], [1.36, 2.639, 9.324], [5.051, 4.913, 5.32], [5.538, 1.771, 2.148], [0.147, 4.886, 9.226], [1.047, 2.816, 3.603], [0.626, 0.581, 1.831], [1.944, 1.487, 6.236], [0.802, 9.707, 2.319], [8.746, 7.995, 9.436], [7.863, 5.864, 4.413], [9.971, 7.729, 2.844], [5.634, 2.627, 5.617], [2.64, 4.855, 10.922], [8.841, 3.076, 4.49], [5.196, 6.766, 3.12], [4.678, 6.732, 10.47], [4.939, 0.413, 9.134], [10.27, 9.971, 6.202], [2.576, 5.249, 2.221], [7.901, 1.157, 0.482], [7.371, 0.161, 8.727], [11.345, 10.616, 9.612], [10.537, 3.868, 5.71], [0.083, 0.12, 7.331], [2.593, 8.744, 6.43], [2.451, 7.814, 3.469], [10.39, 6.623, 10.404], [4.443, 9.759, 4.355], [7.569, 8.372, 2.744], [10.55, 2.295, 7.451]]}}, "structure_relaxed_by_dft": {"cubic_cell_side_angstrom": 11.513, "positions_angstrom": {"H": [[7.219, 3.876, 10.248], [7.654, 1.748, 10.694], [7.342, 10.809, 7.495], [4.492, 1.792, 5.202], [2.541, 11.476, 10.122], [7.105, 6.898, 7.01], [1.787, 9.54, 7.387], [2.503, 6.478, 6.48], [1.272, 2.831, 6.49], [4.432, 10.521, 8.927], [3.715, 5.035, 4.676], [4.186, 8.971, 11.155], [6.837, 8.761, 5.526], [5.846, 11.34, 0.853], [4.776, 0.67, 10.599], [4.744, 9.792, 6.72], [7.578, 7.443, 11.265], [6.083, 1.617, 3.547]], "N": [[11.379, 1.796, 2.77], [2.124, 1.631, 4.498], [11.19, 8.801, 3.282], [3.621, 3.665, 0.257], [5.666, 5.679, 11.439], [8.043, 4.331, 3.546], [1.337, 4.123, 10.244], [9.2, 0.01, 3.061], [8.541, 7.271, 3.629], [11.228, 10.679, 1.321], [6.06, 3.368, 1.627], [1.565, 1.381, 0.624], [6.085, 6.088, 4.486], [6.404, 7.354, 1.977], [8.562, 2.277, 1.585], [1.665, 11.105, 2.783], [3.82, 1.471, 2.235], [8.739, 11.17, 0.248], [2.659, 7.144, 7.254], [4.145, 8.107, 3.608], [11.42, 3.268, 8.579], [1.948, 8.519, 1.903], [1.874, 6.212, 3.447], [5.375, 7.158, 8.913], [1.784, 8.573, 4.915], [4.618, 5.15, 7.021], [8.999, 8.847, 1.788], [0.295, 4.131, 4.449], [11.1, 6.78, 5.037], [3.502, 5.743, 9.698], [8.221, 5.191, 0.997], [4.302, 5.498, 2.318], [4.053, 9.549, 6.02], [6.326, 0.65, 1.189], [3.896, 8.012, 11.314], [2.235, 5.994, 0.636], [2.018, 3.614, 2.382], [10.719, 6.162, 2.401]], "Si": [[2.272, 7.729, 0.397], [7.122, 4.135, 8.793], [3.415, 2.016, 8.095], [10.091, 7.939, 7.544], [0.037, 8.481, 4.915], [9.75, 6.101, 5.998], [9.519, 10.494, 1.644], [3.013, 0.402, 3.47], [7.696, 1.628, 5.748], [4.037, 6.28, 8.145], [7.065, 6.403, 0.661], [0.227, 5.76, 3.774], [7.017, 6.672, 8.475], [5.084, 3.576, 7.745], [4.964, 4.518, 1.011], [8.916, 10.457, 10.142], [9.641, 1.725, 2.865], [8.264, 2.205, 7.932], [7.741, 3.807, 1.906], [10.132, 5.148, 1.014], [2.761, 2.499, 1.267], [0.629, 8.288, 10.25], [6.781, 9.731, 4.384], [1.306, 0.705, 10.537], [8.589, 11.134, 4.685], [0.809, 6.992, 8.301], [1.354, 2.649, 9.328], [5.041, 4.939, 5.312], [5.528, 1.776, 2.188], [0.096, 4.889, 9.263], [1.052, 2.827, 3.6], [0.621, 0.581, 1.825], [1.928, 1.514, 6.245], [0.781, 9.702, 2.309], [8.792, 7.974, 9.483], [7.869, 5.872, 4.384], [9.968, 7.683, 2.748], [5.616, 2.633, 5.678], [2.649, 4.878, 10.903], [8.838, 3.1, 4.472], [5.205, 6.782, 3.097], [4.705, 6.746, 10.477], [4.942, 0.401, 9.146], [10.284, 9.981, 6.172], [2.582, 5.265, 2.213], [7.827, 1.109, 0.501], [7.352, 0.171, 8.726], [11.337, 10.607, 9.638], [10.549, 3.859, 5.691], [0.067, 0.135, 7.325], [2.6, 8.78, 6.418], [2.451, 7.832, 3.46], [10.391, 6.625, 10.606], [4.458, 9.777, 4.325], [7.579, 8.367, 2.717], [10.516, 2.311, 7.463]]}}, "run_times": ["melt and quenches on learned NEPs in LAMMPS, and an anneal on PET-MAD-S 1.6, 6 runs (112 atoms): 2,759 to 3,223 s each on 4 vCPUs (Intel Xeon).", "r²SCAN+rVV10 relaxation in VASP, 6 runs (112 atoms): 344 to 1,599 s each on 16 vCPUs (AMD EPYC, Intel Xeon).", "r²SCAN response to a field in VASP, 4 runs (112 atoms): 953 to 2,195 s each on 16 vCPUs (AMD EPYC, Intel Xeon).", "r²SCAN+rVV10 force constants in VASP, 4 runs (112 atoms): 512 to 578 s each on 16 vCPUs (AMD EPYC, Intel Xeon).", "r²SCAN+rVV10 elastic constants in VASP, 6 runs (112 atoms): 909 to 1,390 s each on 16 vCPUs (AMD EPYC, Intel Xeon).", "HSE06 levels in VASP, 4 runs (112 atoms): 105 to 166 s each on 16 vCPUs (AMD EPYC, Intel Xeon).", "r²SCAN optical spectrum in VASP, 4 runs (112 atoms): 416 to 792 s each on 16 vCPUs (AMD EPYC).", "r²SCAN response to a field in VASP (again, by damped steps, as the Born charges had missed their sum rule), 2 runs (112 atoms): 2,310 to 3,801 s each on 16 vCPUs (AMD EPYC, Intel Xeon)."]}